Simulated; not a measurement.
{"property": "adsorption energy", "adsorbate": "TaCl5", "adsorbate_name": "tantalum pentachloride", "adsorbate_formula": "Cl5Ta", "surface": "a free monolayer of MoS₂", "series": ["Adsorption of compounds of Ta on a free monolayer of MoS₂, changing the ligands", "Adsorption of the compounds MCl5 on a free monolayer of MoS₂, changing the central atom M", "Adsorption of TaCl5 on layered materials, changing the material"], "definition": "The energy of the slab with one adsorbate, less those of the relaxed clean slab and the free adsorbate, so that a negative one means binding. It has no zero-point, thermal or spin–orbit term.", "method": "Plane-wave PAW DFT, with a dipole correction and Gaussian smearing of 0.01 eV, extrapolated to none. r²SCAN+rVV10 relaxed the slabs at a cutoff of 570 eV with a shifted 2×2 mesh. rev-vdW-DF2, RPBE-D3, HSE06-D3 and ωB97M-V are self-consistent single points on those structures, at 510 eV (570 for ωB97M-V). D3 is the dftd3 library's, with zero damping for RPBE and Becke–Johnson damping for HSE06. The free adsorbate is in a box, at Γ. The DFT code's cutoffs are the middle of a smooth edge, and its single points have its search for lower electronic states. The slab's runs have no spin, and that with the adsorbate was tested for a magnetic state.", "slab": "The sheet has the bulk crystal's lattice, and one atom is held so that it can't drift. Its cell has 32 S and 16 Mo, and one adsorbate on one side, which is 0.72 per nm².", "search": "The learned potential PET-MAD with D3 and another learned potential proposed poses from 208 starts and 48 further moves. DFT took a few steps in 10 trials, and went on to relax 4. The search was for the whole molecule, and didn't look for its reactions, whose products may lie much lower. Starts were put in contact, so a barrier may lie between the gas and a structure here.", "known_errors": "Against 9 measured energies of hydrocarbons, N₂ and CO on graphite or graphene, r²SCAN+rVV10 passed our check. It missed them by 0.01 eV on average (3% of their mean), and changes between like cases by 0.02 eV (7%). The other methods' errors in the energies were 6% in rev-vdW-DF2 and 6% in RPBE-D3. None of those adsorbates had Cl or Ta, so this case counts as unchecked. In 76 adsorptions of molecules on silicon and, less often, its oxide and nitride, mostly weak ones, the mean differences from our values corrected to CCSD(T) were 8% (0.05 eV) for r²SCAN+rVV10, 10% for rev-vdW-DF2, 12% for ωB97M-V, 15% for RPBE-D3 and 17% for HSE06-D3. In 70 random cases, two searches that were at least as thorough as this one differed by over 0.05 eV in five (by up to 1.2 eV, or about 50%), and in a sixth only one of them found a minimum with the molecule whole. So a lower structure is missed in a few per cent or more. In 25 cases, 1.3 to 2 times the area moved the energy by 0.02 eV on average (1%), and 0.19 at most. In 27 cases on nine crystalline faces, a slab half as thick again moved it by 0.01 eV on average (1%) and 0.08 at most, but on rutile TiO₂(110) the thickness moved it by up to 0.3 eV (12%).", "adsorption_energy_eV": {"r²SCAN+rVV10": -0.45, "rev-vdW-DF2": -0.43, "RPBE-D3": -0.51, "HSE06-D3": -0.84, "ωB97M-V": -0.59}, "agreement": "The 5 functionals agree on the sign. They span 0.41 eV, or 91% of r²SCAN+rVV10's value.", "in_r²SCAN+rVV10": {"geometry": {"about": "A bond here is a distance within 0.4 Å of the sum of two covalent radii, or 0.3 Å with H.", "binding": "No atom of it is within bonding distance of the surface, and it has no ordinary hydrogen bond.", "pair_that_comes_nearest_to_a_bond_ang": {"adsorbate Ta to surface S": 3.74}, "height_of_its_lowest_Cl_over_the_outermost_S_ang": 3.18, "its_most_changed_bonds_free_and_adsorbed_ang": {"Ta–Cl": [[2.267, 2.304], [2.267, 2.231], [2.267, 2.303], [2.319, 2.309]]}, "largest_move_in_the_slab_but_for_H_ang": {"S": 0.03}, "shortest_distance_to_its_periodic_images_ang": 8.16}, "parts_of_the_energy_eV": {"straining_the_slab": 0.0, "straining_the_adsorbate": 0.11, "joining_the_two_in_those_shapes": -0.56}, "rVV10's_term_within_the_whole_eV": -0.42, "bader_charges_e": {"net_on_the_adsorbate's_atoms": -0.02}, "dipole_of_the_free_adsorbate_debye": 0.01, "shift_of_the_vacuum_level_on_adsorption_eV": -0.16, "vibrations": {"about": "Harmonic and unscaled. The slab is fixed. Modes against the surface are rough, and those under 100 cm⁻¹ aren't listed.", "free_per_cm": [406, 405, 405, 365, 332, 188, 187, 167, 141, 141], "adsorbed_per_cm": [426, 396, 371, 368, 326, 211, 160, 152, 140, 136, 127], "change_of_zero_point_energy_on_adsorption_eV": 0.01}, "structure": {"about": "In Å, from the slab's nearest atom, with z along the outward normal.", "cell_ang": [[12.693, 0.0, 0.0], [-6.346, 10.992, 0.0], [0.0, 0.0, 24.0]], "adsorbate": ["Ta 1.47 -2.83 3.77", "Cl 1.47 -2.83 6.00", "Cl 3.40 -1.72 3.19", "Cl -0.47 -3.95 3.20", "Cl 0.33 -0.87 3.33", "Cl 2.60 -4.80 3.33"], "nearest_atoms_of_the_slab": ["S 0.00 0.00 0.00", "S 3.19 -5.52 0.00", "S -1.59 -2.75 0.01", "S 0.01 -5.52 0.01", "S 4.77 -2.77 0.01", "S 3.18 0.00 0.01", "S 1.59 -2.76 0.03", "S -3.17 -5.51 0.01", "S 6.35 -0.01 0.01", "Mo 3.18 -1.84 -1.53"]}}, "orbital_levels_from_the_vacuum_eV": {"about": "A thin slab's edges differ from a thick crystal's, and may be those of either face. An empty level within 1.2 eV of the vacuum is left out.", "r²SCAN+rVV10": {"clean_slab_over_the_whole_zone": {"highest_filled": -6.16, "lowest_empty": -4.4}, "free_adsorbate": {"highest_filled": -8.12, "lowest_empty": -4.33}, "clean_slab_on_the_mesh": {"highest_filled": -6.19, "lowest_empty": -4.34}, "with_the_adsorbate_on_the_mesh": {"highest_filled": -6.01, "lowest_empty": -4.18, "shares_of_those_on_the_adsorbate": [0.01, 0.25]}}, "HSE06": {"clean_slab_over_the_whole_zone": {"highest_filled": -6.38, "lowest_empty": -4.23}, "free_adsorbate": {"highest_filled": -8.75, "lowest_empty": -4.07}, "clean_slab_on_the_mesh": {"highest_filled": -6.44, "lowest_empty": -4.16}, "with_the_adsorbate_on_the_mesh": {"highest_filled": -6.29, "lowest_empty": -4.01, "shares_of_those_on_the_adsorbate": [0.01, 0.0]}}}, "runs_below": "They are those on the slab with its adsorbate, and any that ran out of memory. The references' had like inputs, and are left out with their warnings. The first steps were stopped after six on purpose, which the DFT code can call a failure.", "run_times": ["relaxations with a learned potential, and not DFT (54 atoms): 13 s on one shared H100.", "search for poses with the learned potential PET-MAD-S 1.6.0 and D3 (54 atoms): 256 s on 16 vCPUs (AMD EPYC).", "r²SCAN+rVV10 first steps from several poses in the DFT code, 3 runs (54 atoms): 279 to 497 s each on 8 vCPUs (AMD EPYC).", "r²SCAN+rVV10 relaxation, 3 runs (54 atoms): 46 to 57 s each on 8 vCPUs (AMD EPYC).", "r²SCAN+rVV10 forces at displaced structures, for vibrations, in the DFT code (54 atoms): 1,826 s on 8 vCPUs (AMD EPYC).", "r²SCAN+rVV10 single point, 2 runs (54 atoms): 598 to 628 s each on 8 vCPUs (AMD EPYC).", "rev-vdW-DF2 and RPBE single points (54 atoms): 55 s on 8 vCPUs (AMD EPYC).", "HSE06 single point (54 atoms): 21 s on one H200.", "ωB97M-V single point (54 atoms): 38 s on one H200."]}